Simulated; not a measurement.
{"formula": "VN", "space_group": "Fm-3m", "property": "relaxed structure and ground state", "method": {"name": "r²SCAN+rVV10", "program": "dft", "in_general": "The crystal is relaxed with density functional theory in a plane-wave PAW code, using r²SCAN+rVV10, with spin. That is r²SCAN, a meta-GGA functional, with the nonlocal rVV10 term for dispersion forces. DFT starts from a learned potential's guess (PET-MAD or PET-OMat) where that lies near the starting structure, and from the starting structure too where the guess goes far. A few collinear magnetic orders are tried wherever a moment survives, and the relaxation keeps the starting symmetry unless such an order lowers it. All this is at 0 K, for perfectly ordered crystals, without zero-point energy, spin–orbit coupling or a Hubbard U.", "caveats": ["In our tests, without rVV10, r²SCAN made most magnetic metals' net moments too large, a few by over half. A weak moment can be several times too large, and even a large one may not be real."]}, "notes": ["In our tests, without rVV10, r²SCAN made most magnetic metals' net moments too large, a few by over half. A weak moment can be several times too large, and even a large one may not be real."], "caution": "Some of these results are doubtful; see the notes after them.", "structure": {"cell": {"a": 4.138}, "sites": [["V", "4a", 0, 0, 0], ["N", "4b", 0.5, 0.5, 0.5]], "relaxed_in": "r²SCAN+rVV10", "starting_structure": "a measured one from the Crystallography Open Database", "before_relaxation": {"space_group": "Fm-3m", "cell": {"a": 4.133}, "sites": [["V", "4a", 0, 0, 0], ["N", "4b", 0.5, 0.5, 0.5]]}}, "values": {"volume_Å3_per_atom": 8.86, "density_g_per_cm3": 6.09, "formation_energy_eV_per_atom": -1.295, "cohesive_energy_eV_per_atom": 6.16, "band_gap_eV": 0.0, "magnetic_order": "antiferromagnetic", "net_spin_moment_μB_per_formula_unit": 0.0, "largest_atomic_spin_moment_μB": 1.03}, "measured": ["Measured at an unlisted temperature: a = 4.133 Å (Sharygin et al., Minerals, 2020; COD 1557477). The relaxed volume is 0.4% larger."], "notes_on_the_results": {"notes": ["Relaxed VN: space group Fm-3m, 2 atoms in the primitive cell, 8.86 Å³ per atom, 6.09 g/cm³", "Neighbours: V has 6 N at 2.07 Å and 12 V at 2.93 Å [VN₆ octahedron]. N has 6 V at 2.07 Å.", "Formation energy: −1.295 eV per atom, from bcc V (space group Im-3m) and N₂ molecules.", "Cohesive energy: 6.16 eV per atom, from free atoms. The elements' own are V 4.93, N 4.80. The calculated values leave out spin–orbit coupling, which lowers the cohesive energy of this crystal by 0.02 eV per atom, to 6.14. That estimate has only the changes in the elements' own cohesive energies.", "Magnetism: antiferromagnetic, with no net moment. Spins are opposed in 2/3 of the V–V pairs at 2.93 Å and in none at 4.14 Å. The spins form alternating (100) layers, 2.1 Å apart. The pairs that N bridges at over 140° are V–N–V at 4.14 Å (180°), all parallel. The moments within atomic spheres, whose radii are about 0.4 of each atom's shortest bond and so grow with it, are V ±1.03 μB.", "This is the lowest state found from seven collinear starts. On the structure relaxed from parallel spins, rougher runs with fewer k-points give the states these energies in meV per V, by the share of V–V pairs that are opposed: half at 2.90 Å and all at 4.09 Å, −107; this order (2/3 at 2.90 Å and none at 4.09 Å), −106; 7/12 at 2.90 Å and half at 4.09 Å, −102; 2/3 at 2.90 Å and 1/3 at 4.09 Å, −93; parallel (0.3 μB on V), 0. With each relaxed and with the full k-points, this state lies 131 meV per V below parallel spins. The order that is lowest in the list has no final run to set against this one, so the pattern of the opposed spins is in doubt. The list leaves out the state without moments, which lies at −1.4.", "This order strains the crystal by up to 1.9%, which is averaged out in the structure above. Before that averaging, V has 6 N (4 at 2.05 and 2 at 2.11 Å).", "Band gap (r²SCAN+rVV10): none, so it is a metal. The density of states at the Fermi level, averaged over about 0.1 eV, is 0.79 per eV per atom."], "on_the_method": {"caveats": ["The order that is lowest in the list has no final run to set against this one, so the pattern of the opposed spins is in doubt."]}}, "run_times": {"this_calculation": ["r²SCAN+rVV10 single point, 11 runs: from 2 s (2 atoms, 15×15×15 k-mesh, light settings) to 24 s (4 atoms, 1,728 k-points, spin-polarised, light settings) on 4 vCPUs (Intel Xeon), summing to 1.7 min.", "r²SCAN+rVV10 single point, 3 runs (8 atoms, spin-polarised): from 16 s to 88 s (both of those: 3,456 k-points) on 16 vCPUs (Intel Xeon), summing to 2.1 min.", "r²SCAN+rVV10 relaxation, 4 runs (spin-polarised): from 19 s (2 atoms, 17×17×17 k-mesh, 4 steps) to 46 s (4 atoms, 1,134 k-points, 6 steps) on 4 vCPUs (Intel Xeon), summing to 2.1 min.", "r²SCAN+rVV10 relaxation, 7 runs (spin-polarised): from 26 s (2 atoms, 23×23×23 k-mesh, 4 steps) to 5.7 min (8 atoms, 588 k-points, 9 steps) on 16 vCPUs, summing to 13 min.", "r²SCAN+rVV10 relaxation, with its SCF unconverged, 2 runs (2 atoms, 23×23×23 k-mesh, spin-polarised): 47 to 52 s each on 4 vCPUs (Intel Xeon).", "r²SCAN+rVV10 single point with band energies (4 atoms, 6,912 k-points, bands at 499 k-points, spin-polarised): 25 s on 16 vCPUs (Intel Xeon).", "Together these used 4.5 vCPU-hours."]}}